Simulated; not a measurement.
{"formula": "WCo3", "space_group": "P6_3/mmc", "property": "surface energy and work function", "of": {"face": "(1 0 -1 1)", "termination": "WCo, with 2 Co at 1.00 Å beneath it as cut"}, "method": {"name": "r²SCAN on a slab", "program": "dft", "known_error": "In our r²SCAN tests on four faces of Fe and Ni, work functions were 0.25 to 1.0 eV too low, and Fe's mean surface energy matched measurement; other magnets' are untested."}, "notes": ["The slab was started in the crystal's magnetic order, and no other was tried at the face.", "The surface stress is rough: in our test on one face of a metal, it went from 0.8 to 1.9 N/m with the mesh and the thickness.", "The moments are sizes, for each element's outermost atoms, however deep those lie. Each is within a sphere whose radius is about 0.4 of its atom's shortest bond, so a change in that bond at the face changes the value by that alone.", "The cut breaks 32.8 Co–Co (2.46 to 2.51 Å) and 32.8 W–Co (2.52 to 2.55 Å) bonds per nm², for the two new faces together.", "The slab is bare and stoichiometric. A learned potential (PET-OMat) chose its cut and starting positions, from which r²SCAN relaxed it. A reconstruction may have been missed, and no other thickness was tried.", "The values leave out spin–orbit coupling.", "The remaining notes are on the crystal's structure and ground state.", "r²SCAN puts the magnetic metals Cr, Fe and Co too low in energy beside many of their compounds, so one that has been made can seem unstable, most of all where that element is among its competing phases.", "A non-collinear magnetic order, of which none was calculated, may be lower.", "r²SCAN can give a metal moments that are too large, or that the real one lacks, and can choose the wrong order."], "caution": "The crystal's structure or ground state is in some doubt; see the notes after the results.", "structure": {"cell": {"a": 5.071, "c": 4.131}, "sites": [["W", "2c", "1/3", "2/3", 0.25], ["Co", "6h", 0.8373, 0.6746, 0.25]], "relaxed_in": "r²SCAN", "starting_structure": "a measured one from the Crystallography Open Database", "slab": {"atoms": 64, "thickness_A": 12.1, "surface_cell": {"a": 6.57, "b": 9.66, "gamma": 74.4}}}, "values": {"surface_energy_J_per_m2": 3.24, "work_function_eV": 4.29, "tensile_surface_stress_averaged_over_directions_N_per_m": 1.6, "outer_atoms_move_out_from_slab_middle_A": {"W": -0.28, "Co": -0.1}, "moment_within_spheres_of_topmost_atoms_μB": {"Co": 1.57}, "their_moment_within_spheres_in_the_crystal_μB": {"Co": 1.13}}, "ground_state": {"method": "r²SCAN", "program": "dft", "energy_above_hull_meV_per_atom": 88, "magnetic_order": "antiferromagnetic"}, "notes_on_the_results": {"notes": ["Another cut of this face gives 3.15 J/m².", "The remaining notes are on the crystal's structure and ground state.", "Learned potentials relaxed some other structures of this formula and put them higher, and DFT didn't calculate them, so one may still be lower.", "In its magnetic order, a distortion strains the crystal by up to 0.6% and shifts atoms by up to 0.01 Å, which is averaged out in the structure that is given."]}, "run_times": {"this_property": ["The learned potential PET-OMat, first guess at the structure, which DFT may not use (16 atoms): 7 s on 4 vCPUs (AMD EPYC).", "The learned potential PET-OMat, screening and relaxations of candidate slabs, 3 runs (at most 96 atoms): from 28 s (1 face) to 68 s (9 faces) on 16 vCPUs (AMD EPYC), summing to 2.1 min.", "r²SCAN relaxation in a fixed cell, 4 runs (spin-polarised, cell with vacuum): from 10 min (48 atoms, 40 k-points, 5 steps) to 33 min (64 atoms, 24 k-points, 5 steps) on 16 vCPUs (AMD EPYC), summing to 88 min.", "r²SCAN single point, 5 runs (spin-polarised): from 86 s (16 atoms, 1,232 k-points) to 17 min (48 atoms, 77 k-points, cell with vacuum) on 16 vCPUs (AMD EPYC), summing to 30 min.", "r²SCAN single point, 2 runs (64 atoms, 54 k-points, spin-polarised, cell with vacuum): 20 to 24 min each on 32 vCPUs (AMD EPYC).", "Together these used 55 vCPU-hours.", "These runs were for 4 cuts of its faces together."]}}